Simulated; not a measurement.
{"formula": "BaNd2Ti3O10", "space_group": "P2_1/m", "property": "relaxed structure and ground state", "method": {"name": "r²SCAN+D4", "program": "our DFT code", "in_general": "The crystal is relaxed with density functional theory in our DFT code, a plane-wave PAW code, using r²SCAN+D4, with spin. That is r²SCAN, a meta-GGA functional, with the D4 correction for dispersion forces. DFT starts from a learned potential's guess (PET-MAD or PET-OMat) where that lies near the starting structure, and from the starting structure too where the guess goes far. A few collinear magnetic orders are tried wherever a moment survives, and the relaxation keeps the starting symmetry unless such an order lowers it. All this is at 0 K, for perfectly ordered crystals, without zero-point energy, spin–orbit coupling or a Hubbard U. D4 adds an attraction between pairs of atoms, whose strength goes by their elements, their numbers of neighbours and their estimated charges, and a term for triples. For many elements the pairs' strength can change abruptly with the number of neighbours, which put steps of up to 40 meV per atom in the energies of their measured crystals as we scaled the cells. Such steps turned up with Be, Na, Mg, K, Ca, Cr, Mn, Fe, Co, Ni, Rb, Sr, Tc, Ru, Pd, In, Sn, Cs, Ba, Eu, Re, Os, Tl and Pb, though seldom with some of them. Smaller ones, of up to about 7 meV per atom, also turned up with some of the other elements, most often Mo and W.", "caveats": ["Holding 4f in the core leaves false steps in formation energy. Beyond La's own error against measurement, our sesquioxides in plain r²SCAN are bound too weakly by 0.4 eV for each Pr, 0.25 for Nd and 0.1 for Sm, and too strongly by up to 0.1 for Tb to Er and 0.2 for Tm.", "The steps are smaller in alloys. The energy above competing phases mostly cancels these steps. A frozen 4f shell overstates the lanthanides' contraction. In our r²SCAN tests against measured cells, insulators' volumes were typically 2% too large with Pr or Nd and 1 to 2% too small with Dy to Tm, against 0.5% too large with Y, La or Lu.", "Our PAW files hold the 4f electrons of Nd in the core, as those of a trivalent ion, so its 4f moments and levels are left out unless a method treats that shell by name."]}, "notes": ["Nd is calculated as trivalent, with its 4f electrons held in the core, so their moment and levels are left out. Its PAW file is pslibrary's, regenerated by Quantum ESPRESSO 7.5's atomic code with an added f projector that was set by agreement with VASP.", "Holding 4f in the core leaves false steps in formation energy. Beyond La's own error against measurement, our sesquioxides in plain r²SCAN are bound too weakly by 0.4 eV for each Pr, 0.25 for Nd and 0.1 for Sm, and too strongly by up to 0.1 for Tb to Er and 0.2 for Tm. Gd's and Lu's, with 4f in the valence, are 0.15 and 0.2 too weak on that scale. The steps are smaller in alloys. The energy above competing phases mostly cancels these steps. A frozen 4f shell overstates the lanthanides' contraction. In our r²SCAN tests against measured cells, insulators' volumes were typically 2% too large with Pr or Nd and 1 to 2% too small with Dy to Tm, against 0.5% too large with Y, La or Lu.", "The dispersion term of r²SCAN+D4 can change abruptly with an atom's number of neighbours. As we scaled measured crystals' cells, this put steps of up to 10 meV per atom in the energies of some with Ba. We didn't check this crystal or its elements' references for such a step. One could make its cell and energy wrong."], "structure": {"cell": {"a": 7.678, "b": 7.606, "c": 14.433, "beta": 97.59}, "sites": [["Ba", "2e", 0.1361, 0.25, 0.5177], ["Ba", "2e", 0.6321, 0.25, 0.5472], ["Nd", "2e", 0.2286, 0.25, 0.8482], ["Nd", "2e", 0.2933, 0.25, 0.1472], ["Nd", "2e", 0.7109, 0.25, 0.8451], ["Nd", "2e", 0.8022, 0.25, 0.1477], ["Ti", "2a", 0, 0, 0], ["Ti", "2b", 0.5, 0, 0], ["Ti", "4f", 0.0706, 0.5001, 0.2914], ["Ti", "4f", 0.4235, 0.5043, 0.7059], ["O", "2e", 0.0789, 0.25, 0.2852], ["O", "2e", 0.4162, 0.25, 0.7214], ["O", "2e", 0.5602, 0.25, 0.2516], ["O", "2e", 0.5534, 0.25, 1.0256], ["O", "2e", 0.9331, 0.25, 0.9814], ["O", "2e", 0.9476, 0.25, 0.7526], ["O", "4f", 0.0489, 0.0428, 0.1316], ["O", "4f", 0.0896, 0.5401, 0.4119], ["O", "4f", 0.1865, 0.5077, 0.746], ["O", "4f", 0.247, 0.0574, 0.9896], ["O", "4f", 0.3184, 0.5119, 0.271], ["O", "4f", 0.3856, -0.004, 0.5839], ["O", "4f", 0.4887, 0.4628, 0.8689]], "relaxed_in": "r²SCAN+D4", "starting_structure": "a calculated one from the Materials Project", "before_relaxation": {"space_group": "P2_1/m", "cell": {"a": 7.785, "b": 7.676, "c": 14.544, "beta": 97.55}, "sites": [["Ba", "2e", 0.1287, 0.25, 0.5058], ["Ba", "2e", 0.6348, 0.25, 0.5336], ["Nd", "2e", 0.215, 0.25, 0.8518], ["Nd", "2e", 0.2931, 0.25, 0.1675], ["Nd", "2e", 0.7051, 0.25, 0.844], ["Nd", "2e", 0.7847, 0.25, 0.1351], ["Ti", "2a", 0, 0, 0], ["Ti", "2b", 0.5, 0, 0], ["Ti", "4f", 0.0672, 0.5019, 0.2904], ["Ti", "4f", 0.4213, 0.5004, 0.7055], ["O", "2e", 0.0934, 0.25, 0.2939], ["O", "2e", 0.4216, 0.25, 0.7476], ["O", "2e", 0.5551, 0.25, 0.286], ["O", "2e", 0.5552, 0.25, 0.9846], ["O", "2e", 0.9364, 0.25, 0.9782], ["O", "2e", 0.9505, 0.25, 0.7567], ["O", "4f", 0.0526, 0.048, 0.1316], ["O", "4f", 0.0849, 0.5487, 0.4103], ["O", "4f", 0.1874, 0.5154, 0.7486], ["O", "4f", 0.2447, 0.0459, 0.98], ["O", "4f", 0.3189, 0.5212, 0.2726], ["O", "4f", 0.382, 0.0331, 0.5838], ["O", "4f", 0.4913, 0.5337, 0.8681]]}}, "values": {"volume_Å3_per_atom": 13.05, "density_g_per_cm3": 5.8, "formation_energy_eV_per_atom": -3.593, "band_gap_eV": 2.8, "magnetic_order_without_4f_moments": "none"}, "notes_on_the_results": {"notes": ["Relaxed BaNd₂Ti₃O₁₀: space group P2_1/m, 64 atoms in the primitive cell, 13.05 Å³ per atom, 5.80 g/cm³", "Neighbours: Ba1 has 8 O (6 at 2.65 to 2.80 and 2 at 3.33 to 3.41 Å) [3 more O at 3.81 to 3.86 Å]. Ba2 has 9 O (6 at 2.65 to 2.80 and 3 at 3.17 to 3.19 Å) [1 more O at 3.57 Å]. Nd1 has 11 O (8 at 2.40 to 2.56 and 3 at 3.12 to 3.16 Å) [1 more O at 3.33 Å]. Nd2 has 11 O at 2.38 to 2.83 Å [1 more O at 3.41 Å]. Nd3 has 10 O at 2.39 to 3.01 Å [2 more O at 3.33 Å]. Nd4 has 12 O (8 at 2.39 to 2.72 and 4 at 3.06 to 3.11 Å) [distorted NdO₁₂ cuboctahedron]. Ti1 and Ti2 have 6 O at 1.90 to 1.98 Å [TiO₆ octahedron]. Ti3 and Ti4 have 6 O (5 at 1.75 to 2.00 and 1 at 2.31 to 2.36 Å) [TiO₆ octahedron, uneven bonds, angles 75 to 108°]. O1, O2 and O11 have 2 Ti at 1.91 to 1.97 Å (161 to 173° apart), 2 Nd at 2.46 to 2.75 Å and 1 Ba at 3.17 to 3.33 Å. O3, O6 and O9 have 2 Ti at 1.97 to 2.00 Å (143 to 147° apart) and 2 Nd at 2.38 to 2.54 Å. O4 has 2 Ti at 1.97 Å (150° apart) and 3 Nd (1 at 2.42, 1 at 2.83 and 1 at 3.01 Å). O5 has 2 Ti at 1.98 Å (148° apart) and 3 Nd (1 at 2.43, 1 at 2.72 and 1 at 3.16 Å). O7 has 2 Ti at 1.91 and 2.31 Å and 3 Nd (1 at 2.44, 1 at 2.50 and 1 at 2.88 Å). O8 and O12 have 1 Ti at 1.75 Å and 3 Ba at 2.65 to 2.80 Å. O10 has 2 Ti at 1.97 and 1.98 Å (153° apart) and 3 Nd (1 at 2.50, 1 at 2.69 and 1 at 3.06 Å). O13 has 2 Ti at 1.90 and 2.36 Å and 3 Nd (1 at 2.41, 1 at 2.56 and 1 at 2.78 Å). The shortest Nd–Ti distance is 3.32 Å, Ba–Ti 3.54 Å, Nd–Nd 3.71 Å, Ti–Ti 3.74 Å and Ba–Ba 3.78 Å.", "DFT ends in this structure from a learned potential's guess, which lay near the starting structure.", "Formation energy: −3.593 eV per atom, from bcc Ba (space group Im-3m), double hcp Nd (space group P6_3/mmc), ω-Ti (space group P6/mmm; r²SCAN+D4 puts this form 18 meV per atom lower than hcp Ti) and O₂ molecules.", "Magnetism: no moments survive from a start with parallel spins. Nd's 4f moment is left out, since its 4f electrons are held in the core.", "Band gap (r²SCAN+D4): 2.80 eV. Whether it is direct is left open, since the calculated cell is nearly 2 copies of a smaller one, whose bands it folds together."]}, "run_times": {"this_calculation": ["The learned potential PET-OMat, first guess at the structure, which DFT may not use (64 atoms): 10 s on 4 vCPUs (Intel Xeon).", "Our DFT code, r²SCAN+D4 single point, 2 runs (64 atoms): 28 s (12 k-points, spin-polarised) and 42 s (48 k-points) on 16 vCPUs.", "Our DFT code, r²SCAN+D4 relaxation (64 atoms, 12 k-points, 9 steps): 27 s on 16 vCPUs (AMD EPYC).", "Our DFT code, r²SCAN+D4 single point with band energies, 2 runs (64 atoms, 12 k-points): 23 s (bands at 11 k-points) and 40 s (bands at 59 k-points) on 16 vCPUs.", "Together these used 43 vCPU-minutes."]}}